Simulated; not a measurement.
{"material": "amorphous SiO₂/largely crystalline HfO₂ with an oxide layer of 50% Be and 50% Ge", "family": "dipole layers between amorphous silica and largely crystalline hafnia", "design": {"dopant": "Be", "codopant": "Ge", "share": 50}, "added_cations_1e14_per_cm2": {"Be": 3.63, "Ge": 3.63}, "method": "Learned potentials made this structure. NEP89 quenched the two films, and PET-MAD relaxed them, and then, with every mass set to 25 u, melted the middle of the stack at 5000 K, held it at 3200 K for 4.5 ps, cooled it to 1400 K in 9 ps and then to 100 K, and relaxed it. r²SCAN at 500 eV (PAW, Γ point, dipole correction) then relaxed it for up to 12 steps, towards 0.12 eV/Å. Atoms tagged 0 stayed where the potentials put them, and those tagged 2 moved as one body. The undoped stacks' and crystalline oxides' values were calculated beforehand in the DFT code, with the same PAW files. A threshold shift is the vacuum step of a blank, which is the same stack with a layer of HfO₂, less this stack's.", "check_against_measurements": "This method missed its check: for six elements, differences between mean shifts were 0.32 V off, where 0.25 was allowed and predicting no change gives 0.44. That supports a large change's direction, and not its size. The other quantities are unchecked. No measured shift was compared for Be. No measured shift was compared for Ge.", "limits": "There is no silicon channel, gate metal or fixed charge, and the layer was put at the interface by hand. The potentials have no explicit long-range electrostatics. PET-MAD's energies favour large dipoles more than r²SCAN's do, so it probably exaggerates differences between layers. The slab's free faces can set its gap. The melt's height is fixed by an assumed volume for each oxide, which the added thickness mostly repeats.", "note": "This is one small glass. Its step scatters from glass to glass by 0.6 to 1.2 V, depending on the layer, so only the mean of many is a prediction. A state's shares are as the DFT code divides it among the atoms, and another division would give other shares.", "zero_of_the_shifts": "The blank only adds HfO₂ to HfO₂, which should shift nothing, yet its vacuum step lies 0.26 ± 0.05 V from that of the stack with no layer, for an unknown cause. So the zero of these shifts is unsure by about that much, and those from the blank were mostly more negative than the measured ones.", "threshold_shift_of_all_cells_V": {"mean": 0.158, "standard_error": 0.072, "cells": 126, "mean_from_the_stack_with_no_layer": 0.423}, "r2SCAN": {"vacuum_step_hafnia_less_silica_eV": -1.402, "slab_gap_eV": 3.09, "highest_filled_state_shares": {"O": 0.94, "Si": 0.0, "Hf": 0.06, "Be": 0.0, "Ge": 0.0}, "lowest_empty_state_shares": {"O": 0.52, "Si": 0.02, "Hf": 0.08, "Be": 0.04, "Ge": 0.35}, "threshold_shift_V": 0.628, "largest_force_left_eV_per_angstrom": 1.108, "dopants": {"Be": {"effective_coordination_number": 2.73, "oxygen_bond_angstrom": 1.525, "share_of_its_oxygens_on_Si": 0.8, "share_of_its_oxygens_on_Hf": 0.1}, "Ge": {"effective_coordination_number": 3.9, "oxygen_bond_angstrom": 1.754, "share_of_its_oxygens_on_Si": 0.2, "share_of_its_oxygens_on_Hf": 0.73}}, "Si_O_Si_bridges": 41, "oxygens_on_one_Si": 14, "O_O_bonds": 0}, "structure_from_the_learned_potentials": {"cell_angstrom": [10.5, 10.5, 28.0], "elements": "O O O O O O Si O O O O Si O Si O O O O O O Si Si O O O Si O O Si Si O O Si O O O Si Si O O O Si O Si O Si O O O O O Si Si Si O O Si Si O Si O Si O Si O O O Si O O O Si O O O Hf O O O Hf Hf Hf O O O Hf Hf O O O O O O O O O O O Hf O O Hf O Hf O Hf O O Hf Hf O O Hf O O Hf Hf Hf O O O O O Hf Hf Hf O O O O O O Hf O O O Hf Hf O O Hf Hf O O O O O Be O Ge O Be O O O Be Ge O Ge O O Be O Ge", "tags": "10001101011011010100010001101011110100110100101110011000110110110010001012112222121121221212222111111221211221212112211222212111121221121112221211111111111111111111", "positions_angstrom": [[4.043, 5.314, 15.964], [0.661, 9.747, 8.013], [6.392, 0.08, 5.748], [7.056, 6.276, 7.638], [7.059, 2.786, 11.364], [6.545, 4.462, 9.47], [3.548, 4.322, 8.26], [5.189, 9.819, 18.261], [1.014, 5.761, 5.39], [2.959, 10.169, 13.384], [4.598, 7.503, 10.838], [2.032, 4.522, 5.689], [2.272, 6.508, 11.334], [7.221, 9.299, 9.724], [0.21, 8.219, 5.895], [9.441, 3.464, 11.749], [8.786, 9.761, 6.738], [3.563, 5.582, 9.27], [6.623, 9.384, 8.162], [3.448, 2.837, 8.907], [7.683, 5.137, 8.568], [3.301, 6.957, 10.153], [4.848, 4.446, 7.29], [6.923, 8.059, 5.812], [3.56, 4.6, 5.037], [10.325, 6.262, 9.376], [4.894, 4.019, 11.573], [0.083, 6.417, 7.801], [1.879, 9.598, 9.119], [8.781, 2.547, 7.762], [8.833, 9.55, 9.674], [2.348, 3.795, 11.596], [4.034, 0.806, 13.802], [5.589, 0.56, 13.285], [0.452, 0.403, 5.634], [0.482, 5.135, 12.763], [10.4, 6.648, 6.191], [6.131, 1.59, 6.315], [0.649, 5.052, 10.018], [9.678, 9.116, 12.242], [1.228, 3.154, 5.24], [1.444, 5.132, 11.463], [7.602, 1.926, 6.874], [0.953, 1.858, 6.201], [10.395, 7.58, 10.245], [5.069, 4.354, 5.684], [8.717, 5.859, 9.623], [2.573, 8.116, 9.202], [8.514, 7.616, 14.628], [2.431, 1.623, 6.81], [10.278, 2.245, 7.255], [10.098, 3.833, 13.205], [8.565, 2.303, 11.005], [3.51, 1.493, 8.002], [5.62, 2.829, 5.363], [5.017, 1.381, 7.469], [10.059, 9.128, 10.701], [6.405, 4.234, 11.112], [8.871, 6.285, 5.705], [3.652, 3.757, 12.562], [0.983, 9.904, 10.434], [7.275, 6.494, 6.046], [7.1, 5.546, 11.726], [4.301, 6.062, 14.549], [2.263, 4.556, 7.301], [8.531, 4.134, 7.63], [6.342, 10.197, 10.708], [10.399, 9.663, 6.567], [6.222, 5.468, 5.291], [3.064, 0.186, 8.812], [2.092, 6.952, 17.06], [7.186, 9.444, 6.627], [9.921, 8.81, 16.927], [4.088, 10.314, 22.951], [0.604, 9.168, 19.047], [7.067, 10.369, 17.756], [9.325, 2.668, 20.949], [7.585, 7.874, 22.905], [7.59, 10.317, 22.954], [5.836, 3.916, 22.533], [2.028, 2.88, 18.869], [7.587, 1.257, 21.428], [6.904, 10.026, 15.691], [5.732, 4.927, 18.381], [4.086, 2.622, 22.9], [9.242, 2.317, 18.772], [4.091, 6.502, 21.427], [9.338, 0.138, 21.14], [4.011, 0.507, 15.418], [4.085, 5.065, 22.959], [0.884, 7.887, 14.722], [2.331, 2.662, 20.948], [0.591, 5.061, 22.963], [9.333, 7.916, 20.948], [5.84, 0.139, 21.136], [6.194, 8.602, 12.827], [9.086, 0.557, 17.784], [4.052, 7.017, 19.279], [9.771, 4.325, 16.482], [7.811, 6.451, 19.338], [6.181, 7.535, 16.713], [5.84, 9.167, 22.526], [5.834, 2.665, 20.945], [6.621, 7.951, 14.788], [7.586, 5.066, 22.963], [9.427, 7.7, 18.71], [9.533, 6.363, 16.877], [0.581, 2.619, 22.904], [9.335, 3.916, 22.538], [5.981, 6.903, 18.53], [5.839, 5.386, 21.143], [2.145, 1.528, 17.432], [7.588, 6.505, 21.433], [2.905, 4.455, 18.202], [2.542, 9.464, 17.231], [2.341, 9.164, 22.526], [0.592, 6.499, 21.431], [4.032, 0.667, 17.432], [5.87, 6.192, 14.261], [2.347, 7.911, 20.941], [7.58, 2.623, 22.906], [4.095, 7.872, 22.899], [9.339, 5.389, 21.151], [0.582, 0.033, 17.573], [4.087, 1.253, 21.426], [2.232, 7.888, 18.77], [8.048, 3.562, 17.784], [7.379, 1.492, 19.346], [9.229, 4.208, 14.517], [0.596, 7.87, 22.898], [7.744, 8.842, 18.713], [2.339, 5.384, 21.141], [9.338, 9.168, 22.531], [0.464, 2.477, 13.612], [10.073, 2.253, 16.311], [0.589, 10.311, 22.956], [6.031, 3.046, 18.683], [2.445, 9.077, 15.031], [4.084, 1.935, 19.176], [2.336, 0.136, 21.137], [0.587, 1.251, 21.43], [2.337, 3.915, 22.533], [0.553, 1.361, 19.348], [5.84, 7.914, 20.941], [3.712, 2.354, 13.376], [5.802, 1.73, 17.195], [8.959, 0.495, 14.196], [6.053, 10.021, 12.201], [0.191, 3.748, 18.379], [10.381, 1.378, 14.836], [1.146, 4.621, 15.905], [5.886, 7.784, 11.524], [8.887, 0.914, 11.634], [3.548, 5.068, 13.501], [0.64, 6.664, 19.353], [7.801, 6.501, 10.822], [9.927, 7.636, 15.616], [7.118, 7.793, 10.437], [7.059, 1.14, 14.764], [0.926, 0.1, 15.429], [3.771, 7.619, 14.641], [9.193, 10.452, 12.724], [8.727, 2.252, 9.36], [2.497, 5.3, 16.745]]}, "structure_after_r2SCAN": {"cell_angstrom": [10.5, 10.5, 28.0], "elements": "O O O O O O Si O O O O Si O Si O O O O O O Si Si O O O Si O O Si Si O O Si O O O Si Si O O O Si O Si O Si O O O O O Si Si Si O O Si Si O Si O Si O Si O O O Si O O O Si O O O Hf O O O Hf Hf Hf O O O Hf Hf O O O O O O O O O O O Hf O O Hf O Hf O Hf O O Hf Hf O O Hf O O Hf Hf Hf O O O O O Hf Hf Hf O O O O O O Hf O O O Hf Hf O O Hf Hf O O O O O Be O Ge O Be O O O Be Ge O Ge O O Be O Ge", "tags": "10001101011011010100010001101011110100110100101110011000110110110010001012112222121121221212222111111221211221212112211222212111121221121112221211111111111111111111", "positions_angstrom": [[4.205, 5.055, 15.771], [0.661, 9.747, 8.013], [6.392, 0.08, 5.748], [7.056, 6.276, 7.638], [7.04, 2.818, 11.396], [6.557, 4.422, 9.43], [3.548, 4.322, 8.26], [5.386, 9.718, 18.014], [1.014, 5.761, 5.39], [3.315, 9.969, 13.05], [4.585, 7.49, 10.855], [2.032, 4.522, 5.689], [2.287, 6.465, 11.35], [7.242, 9.305, 9.69], [0.21, 8.219, 5.895], [9.468, 3.436, 11.638], [8.786, 9.761, 6.738], [3.561, 5.594, 9.262], [6.623, 9.384, 8.162], [3.448, 2.837, 8.907], [7.683, 5.137, 8.568], [3.292, 6.954, 10.146], [4.848, 4.446, 7.29], [6.923, 8.059, 5.812], [3.56, 4.6, 5.037], [10.321, 6.295, 9.37], [4.863, 4.049, 11.372], [0.083, 6.417, 7.801], [1.874, 9.604, 9.114], [8.781, 2.547, 7.762], [8.851, 9.559, 9.701], [2.308, 3.714, 11.443], [4.178, 0.721, 13.537], [5.919, 0.593, 13.362], [0.452, 0.403, 5.634], [0.529, 5.024, 12.747], [10.4, 6.648, 6.191], [6.131, 1.59, 6.315], [0.636, 5.069, 9.991], [9.686, 9.207, 12.298], [1.228, 3.154, 5.24], [1.447, 5.093, 11.409], [7.602, 1.926, 6.874], [0.953, 1.858, 6.201], [10.359, 7.573, 10.321], [5.069, 4.354, 5.684], [8.718, 5.867, 9.61], [2.545, 8.113, 9.226], [8.702, 7.287, 14.367], [2.431, 1.623, 6.81], [10.278, 2.245, 7.255], [10.14, 3.701, 13.085], [8.513, 2.308, 10.958], [3.51, 1.493, 8.002], [5.62, 2.829, 5.363], [5.017, 1.381, 7.469], [10.066, 9.14, 10.734], [6.406, 4.256, 11.053], [8.871, 6.285, 5.705], [3.651, 3.662, 12.325], [0.988, 9.902, 10.454], [7.275, 6.494, 6.046], [7.098, 5.572, 11.659], [4.407, 5.819, 14.361], [2.263, 4.556, 7.301], [8.531, 4.134, 7.63], [6.376, 10.198, 10.71], [10.399, 9.663, 6.567], [6.222, 5.468, 5.291], [3.064, 0.186, 8.812], [2.242, 6.751, 16.719], [7.186, 9.444, 6.627], [10.084, 8.549, 16.65], [4.343, 9.997, 22.638], [0.892, 8.896, 18.731], [7.333, 9.999, 17.64], [9.579, 2.35, 20.636], [7.839, 7.557, 22.592], [7.845, 10.0, 22.64], [6.09, 3.598, 22.22], [2.213, 2.663, 18.572], [7.842, 0.94, 21.115], [7.022, 9.57, 15.544], [5.942, 4.657, 18.135], [4.34, 2.304, 22.587], [9.473, 2.015, 18.497], [4.345, 6.184, 21.114], [9.592, -0.18, 20.826], [4.091, 0.476, 15.12], [4.34, 4.747, 22.646], [1.053, 7.682, 14.404], [2.585, 2.344, 20.635], [0.845, 4.744, 22.65], [9.587, 7.598, 20.634], [6.094, -0.179, 20.823], [6.297, 8.543, 12.789], [9.278, 0.229, 17.51], [4.29, 6.754, 18.949], [9.931, 4.119, 16.335], [8.095, 6.091, 19.013], [6.397, 7.205, 16.49], [6.095, 8.849, 22.212], [6.088, 2.348, 20.632], [6.798, 7.559, 14.587], [7.84, 4.749, 22.65], [9.676, 7.369, 18.451], [9.765, 6.127, 16.613], [0.835, 2.302, 22.59], [9.589, 3.599, 22.224], [6.234, 6.659, 18.326], [6.094, 5.068, 20.83], [2.314, 1.271, 17.149], [7.842, 6.187, 21.12], [2.993, 4.312, 18.0], [2.775, 9.256, 16.812], [2.596, 8.846, 22.213], [0.846, 6.181, 21.118], [4.146, 0.394, 17.071], [5.968, 5.87, 14.025], [2.601, 7.593, 20.628], [7.835, 2.306, 22.593], [4.349, 7.555, 22.586], [9.593, 5.072, 20.838], [0.77, -0.245, 17.282], [4.342, 0.935, 21.112], [2.469, 7.59, 18.475], [8.261, 3.31, 17.534], [7.563, 1.174, 18.986], [9.269, 3.955, 14.425], [0.85, 7.552, 22.584], [7.898, 8.443, 18.521], [2.594, 5.066, 20.828], [9.593, 8.851, 22.218], [0.473, 2.283, 13.416], [10.286, 2.022, 16.223], [0.843, 9.993, 22.643], [6.319, 2.826, 18.275], [2.603, 8.842, 14.676], [4.455, 1.863, 18.493], [2.59, -0.182, 20.824], [0.841, 0.934, 21.117], [2.591, 3.598, 22.22], [0.767, 1.072, 19.024], [6.095, 7.597, 20.628], [3.843, 2.193, 13.016], [6.381, 1.436, 16.324], [8.642, 0.698, 14.205], [6.251, 9.951, 12.177], [0.374, 3.504, 18.192], [10.424, 1.258, 14.689], [1.3, 4.33, 15.677], [5.9, 7.766, 11.446], [8.784, 0.926, 11.627], [3.532, 4.88, 13.374], [0.891, 6.373, 19.026], [7.818, 6.519, 10.768], [10.124, 7.389, 15.336], [7.117, 7.797, 10.38], [6.96, 0.668, 14.845], [0.923, -0.112, 15.069], [3.946, 7.401, 14.444], [9.068, 10.504, 12.694], [8.678, 2.213, 9.344], [2.626, 5.076, 16.492]]}, "run_times": ["melt and quench of 2 cells with the learned potential PET-MAD, 64 runs (164 atoms): 3,076 to 6,267 s each on 4 vCPUs (AMD EPYC).", "r²SCAN relaxation, 128 runs (164 atoms): 103 to 547 s each on 16 vCPUs (AMD EPYC, Intel Xeon).", "HSE06 single point, 4 runs (164 atoms): 415 to 1,285 s each on 16 vCPUs (AMD EPYC, Intel Xeon)."]}